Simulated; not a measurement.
{"formula": "Sr2AgAuBi2", "space_group": "P3m1", "property": "electric field gradients and quadrupole couplings", "method": {"name": "r²SCAN+rVV10", "program": "dft", "known_error": "These runs use's own PAW data, which differ from the ground state's."}, "notes": ["Spin–orbit coupling is left out, which can move the gradients at and beside Au and Bi. In our tests it moved some heavy elements' by next to nothing, and Bi's in Bi₂Se₃ by over half."], "caution": "Some of these results are doubtful; see the notes after them.", "structure": {"cell": {"a": 4.851, "c": 8.612}, "sites": [["Sr", "1a", 0, 0, 0], ["Sr", "1a", 0, 0, 0.4979], ["Ag", "1b", "1/3", "2/3", 0.7288], ["Au", "1c", "2/3", "1/3", 0.2293], ["Bi", "1b", "1/3", "2/3", 0.2612], ["Bi", "1c", "2/3", "1/3", 0.7586]], "relaxed_in": "r²SCAN+rVV10", "starting_structure": "a calculated one from the Open Quantum Materials Database"}, "values": {"sites": {"Sr1": {"Vzz_1e21_V_per_m2": 0.39, "asymmetry": 0.0, "isotope": "87Sr", "quadrupole_coupling_size_MHz": 2.86, "highest_NQR_line_MHz": 0.477}, "Sr2": {"Vzz_1e21_V_per_m2": 0.53, "asymmetry": 0.0, "isotope": "87Sr", "quadrupole_coupling_size_MHz": 3.87, "highest_NQR_line_MHz": 0.645}, "Ag": {"Vzz_1e21_V_per_m2": 13.1, "asymmetry": 0.0}, "Au": {"Vzz_1e21_V_per_m2": 28.8, "asymmetry": 0.0, "isotope": "197Au", "quadrupole_coupling_size_MHz": 380, "highest_NQR_line_MHz": 190}, "Bi1": {"Vzz_1e21_V_per_m2": -50.6, "asymmetry": 0.0, "Vzz_axis": "along c", "isotope": "209Bi", "quadrupole_coupling_size_MHz": 516, "highest_NQR_line_MHz": 86.0}, "Bi2": {"Vzz_1e21_V_per_m2": -27.4, "asymmetry": 0.0, "Vzz_axis": "along c", "isotope": "209Bi", "quadrupole_coupling_size_MHz": 279, "highest_NQR_line_MHz": 46.5}}}, "ground_state": {"method": "r²SCAN+rVV10", "program": "dft", "energy_above_hull_meV_per_atom": 0, "magnetic_order": "none"}, "notes_on_the_results": {"notes": ["The gradients are for atoms at rest. Vzz is the tensor's principal value of largest size. A coupling is the size of eQVzz/h, for the isotope's tabulated quadrupole moment Q (Stone, IAEA, INDC(NDS)-0833, 2021, and for Bi arXiv:2503.19488). A site's number counts its element's sites in the structure's order.", "By Löwdin's projections in the DFT code, Bi1's p orbital along the axis of Vzz holds 1.43 electrons, and the two across it 1.21 each on average; Bi2's p orbital along the axis of Vzz holds 1.43 electrons, and the two across it 1.30 each on average. These counts move charge from anions to cations, so they compare only between sites with like neighbours, and to about 0.03 electron. In our tests such counts followed large changes of a gradient, but not always those of about 10%.", "The gradient at Au is less sure than the known error says. Those of linear gold(I) were 11 to 38% too small, and those of square-planar gold(III) up to 1.9 mm/s off, most of all where the measured one is near zero.", "At Sr1, Sr2, Ag and Au, a coarser mesh of k-points may change the gradient by up to a quarter, or by 0.04 × 10²¹ V/m² where it is small."]}, "run_times": {"this_property": ["r²SCAN+rVV10 single point with electric field gradients (6 atoms, 2,890 k-points): 79 s on 4 vCPUs (Intel Xeon).", "r²SCAN+rVV10 single point with electric field gradients on a coarser k-mesh as a check (6 atoms, 1,352 k-points): 65 s on 4 vCPUs (Intel Xeon).", "r²SCAN+rVV10 single point (6 atoms, 576 k-points): 31 s on 4 vCPUs (AMD EPYC).", "Together these used 12 vCPU-minutes."]}}